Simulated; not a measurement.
{"formula": "LaRhPtIn", "space_group": "P-3m1", "property": "orbital make-up of the electronic states", "method": {"name": "r²SCAN, with Löwdin's projections of the states", "program": "our DFT code", "known_error": "In our tests on 61 crystals, our DFT code and VASP agreed within 0.05 eV on a centre and 1 point on a share nine times in ten, but another choice of orbitals often changes a share by 10 to 60% of itself, and typically moves a centre by 0.1 eV, or by 0.3 for an early metal's d and 0.7 for a metal's p."}, "notes": ["Our DFT code projects the states on free atoms' orbitals, made orthogonal by Löwdin's method, and our own script averages over energy, so counts and shares are approximate.", "A shell's centre is the mean energy of the middle 80% of its filled states, over all its element's atoms, and its marks are the means around their 10% and 90% points. Its count includes its share of the bonds, so a formally empty shell has one too.", "Energies are from the Fermi level, and states are counted down to −12 eV, or −17 for La 5d, In 5s and In 5p. A shell may have gaps between its marks, so its centre is a mean and needn't be a level. Weight in a distant band can pull a mark far out, and the centre too.", "Densities of states are of both spins, and are converged to about 5%, except beside narrow peaks and in dips. Those at the Fermi level are averaged over about 0.1 eV, so beside a steep edge they take in its tail.", "The rest of the states lies in shells that aren't named, such as most elements' outer s, or in no orbital, as between the atoms. Most metals' empty p shells aren't projected on, so their neighbours' counts and shares take in part of that weight.", "The d shell of La is wide enough to take in part of the neighbours' states, so its weight in the filled states and at the Fermi level can be too high.", "The f shell of La is empty in the free atom, so its count is mixed in from other states, and its weight in the filled states and at the Fermi level depends much on the projection.", "These states are calculated without spin–orbit coupling, which would split In 5p and Pt 5d."], "structure": {"cell": {"a": 4.594, "c": 9.402}, "sites": [["La", "2d", "1/3", "2/3", 0.2426], ["Rh", "2d", "1/3", "2/3", 0.9245], ["Pt", "2d", "1/3", "2/3", 0.5814], ["In", "1a", 0, 0, 0], ["In", "1b", 0, 0, 0.5]], "relaxed_in": "r²SCAN", "starting_structure": "a calculated one from the Open Quantum Materials Database"}, "values": {"filled_shells": {"La 5d": {"electrons_per_atom": 2.1, "centre_eV": -2.57, "lower_mark_eV": -5.7, "upper_mark_eV": -0.4}, "La 4f": {"electrons_per_atom": 0.2, "centre_eV": -1.92, "lower_mark_eV": -3.9, "upper_mark_eV": -0.5}, "Rh 4d": {"electrons_per_atom": 8.4, "centre_eV": -1.88, "lower_mark_eV": -3.4, "upper_mark_eV": -0.8}, "Pt 5d": {"electrons_per_atom": 9.0, "centre_eV": -3.08, "lower_mark_eV": -4.5, "upper_mark_eV": -1.8}, "In 5s": {"electrons_per_atom": 1.2, "centre_eV": -6.09, "lower_mark_eV": -7.7, "upper_mark_eV": -1.4}, "In 5p": {"electrons_per_atom": 2.0, "centre_eV": -3.07, "lower_mark_eV": -7.1, "upper_mark_eV": -0.5}}, "states_at_the_fermi_level_per_eV_per_atom": 0.53, "mean_states_per_eV_per_atom_in_ranges_from_the_fermi_level": {"−1.5 to 0 eV": 0.95, "−0.3 to 0 eV": 0.49, "0 to 0.3 eV": 0.46, "0 to 1.5 eV": 0.53}, "shares_at_the_fermi_level_percent": {"La 5d": 30, "In 5p": 22, "Rh 4d": 20, "Pt 5d": 8, "La 4f": 3, "In 5s": 2, "the rest": 16}, "states_at_the_fermi_level_per_eV_per_atom_of_its_element": {"La 5d": 0.62, "La 4f": 0.053, "Rh 4d": 0.42, "Pt 5d": 0.17, "In 5s": 0.052, "In 5p": 0.46}}, "ground_state": {"method": "r²SCAN", "program": "our DFT code", "energy_above_hull_meV_per_atom": 68, "magnetic_order": "none"}, "notes_on_the_results": {"notes": ["Within 1.5 eV of the Fermi level the density of states, per eV and atom and averaged over about 0.1 eV, is highest (1.63) at −1.05 eV. Within 1.5 eV of the Fermi level it is lowest (0.43) at +1.25 eV."]}, "run_times": {"this_property": ["Our DFT code, r²SCAN single point with density of states (8 atoms, 324 k-points, 2,023-point k-mesh for the density of states): 25 s on 16 vCPUs (Intel Xeon)."]}}